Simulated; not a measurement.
{"formula": "Pb5O4(SO4)", "space_group": "P2_1/c", "property": "relaxed structure and formation energy", "method": {"name": "r²SCAN", "program": "dft", "known_error": "On oxides and halides in our tests, it missed measured formation enthalpies by 0.07 eV per atom and volumes by 1% on average. Its competing phases and elements may have used any of our builds. Put on one zero, their energies agreed within 0.13 meV per atom in nine of ten, but about one magnetic run in fifty ended in another state."}, "notes": ["The values with spin–orbit coupling rest on a further run, with no atom moved. All the others leave it out. In our tests on four compounds of Pb, formation energies lay 0.12 eV per atom below measured enthalpies on average without the coupling, and 0.03 below with it.", "The hull is built from a list of measured and predicted phases of these elements, in the same method. Most of those were relaxed by a learned potential and then loosely by DFT, which in a few left the potential's cell as it was.", "Without spin–orbit coupling, which lowers free atoms of Tl, Pb, Bi and Po, the cohesive energy is too high.", "A label such as Pb1 counts that element's sites, in the structure's order.", "The formation energy is relative to fcc Pb, orthorhombic S₈ and O₂ molecules.", "Our list of phases has no other structure of this formula, so none was compared.", "The gap in r²SCAN is typically 20 to 30% too narrow, by our tests.", "With spin–orbit coupling a gap in r²SCAN is usually too narrow, so it needn't be nearer the real one than the gap without."], "caution": "Some of these results are doubtful; see the notes after them.", "values": {"formation_energy_eV_per_atom": -1.413, "energy_above_hull_meV_per_atom": 0, "cohesive_energy_eV_per_atom": 4.25, "band_gap_eV": 2.91, "gap_is_direct": false, "least_direct_gap_eV": 2.96, "density_g_per_cm3": 7.79, "volume_Å3_per_atom": 18.21, "magnetic_order": "none", "formation_energy_with_spin_orbit_eV_per_atom": -1.321, "band_gap_with_spin_orbit_eV": 2.78, "least_direct_gap_with_spin_orbit_eV": 2.83, "dimensions_of_bonding": 3, "is_polar": false, "nearest_neighbours_Å": {"S–O": 1.47, "Pb–O": 2.19}, "neighbours": {"Pb1": "4 O (3 at 2.24 to 2.31 and 1 at 2.95 Å) [distorted PbO₃ trigonal pyramid; 2 more O at 3.08 to 3.17 Å]", "Pb2": "4 O (2 at 2.33, 1 at 2.38 and 1 at 2.43 Å) [PbO₄, all to one side, with angles of 72 to 123°]", "Pb3": "5 O (2 at 2.19 to 2.21 and 3 at 2.57 to 3.00 Å, the nearest two 100° apart) [1 more O at 3.58 Å]", "Pb4": "6 O (3 at 2.28 to 2.30 and 3 at 2.89 to 3.01 Å) [distorted PbO₃ trigonal pyramid; 1 more O at 3.42 Å]", "Pb5": "4 O (3 at 2.26 to 2.30 and 1 at 2.80 Å) [distorted PbO₃ trigonal pyramid]", "S": "4 O (1 at 1.47, 2 at 1.49 and 1 at 1.50 Å)", "O1, O2 and O7": "4 Pb at 2.19 to 2.43 Å", "O3": "3 Pb (1 at 2.21, 1 at 2.25 and 1 at 2.28 Å)", "O4": "1 S at 1.49 Å and 1 Pb at 2.71 Å (S–O–Pb 117°)", "O5": "1 S at 1.47 Å and 2 Pb at 2.89 and 3.00 Å", "O6": "1 S at 1.50 Å and 3 Pb (1 at 2.80, 1 at 2.92 and 1 at 2.95 Å)", "O8": "1 S at 1.49 Å and 2 Pb at 2.57 and 3.01 Å"}, "shortest_distances_of_other_pairs_Å": {"Pb–Pb": 3.52}, "lowest_mixture_of_other_formulas": [{"formula": "Pb2O(SO4)", "space_group": "C2/m", "share_of_atoms": 0.571, "formation_energy_eV_per_atom": -1.526, "structure_is_from": "the Materials Project"}, {"formula": "PbO", "space_group": "P4/nmm", "share_of_atoms": 0.429, "formation_energy_eV_per_atom": -1.248, "structure_is_from": "the Materials Project"}], "energy_above_that_mixture_meV_per_atom": -6}, "measured": ["Measured at an unlisted temperature: a = 7.297 Å, b = 11.698 Å, c = 11.498 Å and β = 90.93° (Steele and Pluth, Journal of The Electrochemical Society, 1998; COD 1513337). The relaxed volume is 3.9% larger. In the measured cell, the relaxed fractional coordinates put the farthest atom 0.39 Å from its measured place.", "Measured: density 8.15 g/cm³.", "Measured: density 8.095 g/cm³ (monoclinic, calculated from X-ray cell).", "Measured: formation enthalpy -1814 kJ/mol.", "Measured: volume 17.52 Å³/atom (diffraction)."], "structure": {"cell": {"a": 7.324, "b": 11.988, "c": 11.62, "beta": 91.23}, "sites": [["Pb", "4e", 0.1039, 0.2382, 0.3824], ["Pb", "4e", 0.1226, 0.5901, 0.8925], ["Pb", "4e", 0.1363, 0.5856, 0.3804], ["Pb", "4e", 0.3764, 0.7484, 0.6184], ["Pb", "4e", 0.3772, 0.0618, 0.6156], ["S", "4e", 0.3579, 0.0988, 0.1527], ["O", "4e", 0.1331, 0.7325, 0.4929], ["O", "4e", 0.1319, 0.0841, 0.4902], ["O", "4e", 0.1422, 0.668, 0.2107], ["O", "4e", 0.2025, 0.1757, 0.1259], ["O", "4e", 0.3244, -0.0104, 0.0993], ["O", "4e", 0.3741, 0.0863, 0.2808], ["O", "4e", 0.3904, 0.5946, 0.005], ["O", "4e", 0.4709, 0.6514, 0.3887]], "relaxed_in": "r²SCAN", "before_relaxation": {"source": "a measured one from the Crystallography Open Database", "space_group": "P2_1/c", "cell": {"a": 7.297, "b": 11.698, "c": 11.498, "beta": 90.93}, "sites": [["Pb", "4e", 0.1098, 0.2446, 0.3862], ["Pb", "4e", 0.1224, 0.5899, 0.8895], ["Pb", "4e", 0.1337, 0.5779, 0.3712], ["Pb", "4e", 0.3704, 0.7409, 0.6128], ["Pb", "4e", 0.3752, 0.062, 0.6172], ["S", "4e", 0.3578, 0.1048, 0.1518], ["O", "4e", 0.1284, 0.7244, 0.4875], ["O", "4e", 0.1322, 0.0861, 0.4914], ["O", "4e", 0.1377, 0.6738, 0.2079], ["O", "4e", 0.2384, 0.1987, 0.1264], ["O", "4e", 0.2781, 0.0051, 0.1019], ["O", "4e", 0.3702, 0.0916, 0.2805], ["O", "4e", 0.3884, 0.5986, 0.0021], ["O", "4e", 0.4662, 0.6328, 0.3916]]}}, "notes_on_the_results": {"notes": ["DFT reaches this structure both by itself and after a learned potential has taken the relaxation's first steps. No distortion of lower symmetry was looked for, except any that an order of spins or orbitals brings, so the crystal may be unstable against one.", "Through its 4 to 6 O, each Pb shares a face with 0 to 1 Pb, edges with 0 to 4 Pb, and corners with 3 to 6 Pb (Pb–O–Pb 81 to 131°) and 0 to 3 S. Through its 4 O, S shares corners with 8 Pb.", "No moments survive from a start with parallel spins.", "The band gap is indirect, from a point near k = (0.33, 0, −0.11) to Γ. At their nearest, the two edges' k-points lie 0.29 Å⁻¹ apart. The least direct gap lies at Γ. Here k is in the reciprocal axes of the conventional cell.", "Its band edges weren't searched for again with spin–orbit coupling, so its gap with that may be too wide."]}, "run_times": {"relaxation_and_ground_state": ["The learned potential PET-MAD, first guess at the structure, which DFT may not use (56 atoms): 25 s on 4 vCPUs (AMD EPYC).", "r²SCAN single point, 3 runs (56 atoms, 12 k-points): from 14 s to 26 s (spin-polarised) on 16 vCPUs (AMD EPYC), summing to 63 s.", "r²SCAN relaxation, 3 runs (56 atoms): from 25 s (40 k-points, 2 steps) to 34 s (12 k-points, 9 steps) on 16 vCPUs (AMD EPYC), summing to 91 s.", "r²SCAN single point with band energies, 2 runs (56 atoms, 8 k-points): 23 s (bands at 20 k-points) and 48 s (bands at 57 k-points) on 16 vCPUs.", "r²SCAN+SOC single point with band energies (56 atoms, 12 k-points, bands at 14 k-points): 81 s on 16 vCPUs (AMD EPYC).", "Together these used 83 vCPU-minutes."]}}